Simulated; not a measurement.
{"formula": "Pd6AuBi", "space_group": "P4/mmm", "property": "orbital make-up of the electronic states", "method": {"name": "r²SCAN, with Löwdin's projections of the states", "program": "our DFT code", "known_error": "In our tests on 61 crystals, our DFT code and VASP agreed within 0.05 eV on a centre and 1 point on a share nine times in ten, but another choice of orbitals often changes a share by 10 to 60% of itself, and typically moves a centre by 0.1 eV, or by 0.3 for an early metal's d and 0.7 for a metal's p."}, "notes": ["Our DFT code projects the states on free atoms' orbitals, made orthogonal by Löwdin's method, and our own script averages over energy, so counts and shares are approximate.", "A shell's centre is the mean energy of the middle 80% of its filled states, over all its element's atoms, and its marks are the means around their 10% and 90% points. Its count includes its share of the bonds, so a formally empty shell has one too.", "Energies are from the Fermi level, and states are counted down to −12 eV, or −17 for Bi 6s and Bi 6p. A shell may have gaps between its marks, so its centre is a mean and needn't be a level. Weight in a distant band can pull a mark far out, and the centre too.", "Densities of states are of both spins, and are converged to about 5%, except beside narrow peaks and in dips. Those at the Fermi level are averaged over about 0.1 eV, so beside a steep edge they take in its tail.", "The rest of the states lies in shells that aren't named, such as most elements' outer s, or in no orbital, as between the atoms. Most metals' empty p shells aren't projected on, so their neighbours' counts and shares take in part of that weight.", "These states are calculated without spin–orbit coupling, which would split Au 5d and Bi 6p."], "caution": "The crystal's structure or ground state is in some doubt; see the notes after the results.", "structure": {"cell": {"a": 5.644, "c": 4.101}, "sites": [["Pd", "2e", 0, 0.5, 0.5], ["Pd", "4j", 0.2468, 0.2468, 0], ["Au", "1b", 0, 0, 0.5], ["Bi", "1d", 0.5, 0.5, 0.5]], "relaxed_in": "r²SCAN", "starting_structure": "a calculated one from the Alexandria database"}, "values": {"filled_shells": {"Pd 4d": {"electrons_per_atom": 9.4, "centre_eV": -2.35, "lower_mark_eV": -4.5, "upper_mark_eV": -0.6}, "Au 5d": {"electrons_per_atom": 9.7, "centre_eV": -4.01, "lower_mark_eV": -5.3, "upper_mark_eV": -1.4}, "Bi 6s": {"electrons_per_atom": 1.7, "centre_eV": -11.19, "lower_mark_eV": -12.3, "upper_mark_eV": -2.1}, "Bi 6p": {"electrons_per_atom": 2.9, "centre_eV": -4.53, "lower_mark_eV": -6.0, "upper_mark_eV": -1.8}}, "states_at_the_fermi_level_per_eV_per_atom": 0.69, "mean_states_per_eV_per_atom_in_ranges_from_the_fermi_level": {"−1.5 to 0 eV": 1.68, "−0.3 to 0 eV": 1.08, "0 to 0.3 eV": 0.44, "0 to 1.5 eV": 0.35}, "shares_at_the_fermi_level_percent": {"Pd 4d": 76, "Bi 6p": 4, "Au 5d": 4, "Bi 6s": 2, "the rest": 14}, "states_at_the_fermi_level_per_eV_per_atom_of_its_element": {"Pd 4d": 0.7, "Au 5d": 0.2, "Bi 6s": 0.13, "Bi 6p": 0.23}}, "ground_state": {"method": "r²SCAN", "program": "our DFT code", "energy_above_hull_meV_per_atom": 10, "magnetic_order": "none"}, "notes_on_the_results": {"notes": ["Within 1.5 eV of the Fermi level the density of states, per eV and atom and averaged over about 0.1 eV, is highest (2.44) at −1.45 eV. Within 1.5 eV of the Fermi level it is lowest (0.24) at the upper end of that range.", "The remaining notes are on the crystal's structure and ground state.", "The crystal lies 10 meV per atom above another structure of this formula, one from our own calculations in space group Fm-3m."]}, "run_times": {"this_property": ["Our DFT code, r²SCAN single point with density of states (8 atoms, 441 k-points, 2,304-point k-mesh for the density of states): 15 s on 16 vCPUs (AMD EPYC)."]}}